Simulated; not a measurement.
{"formula": "RbThSe2F", "space_group": "P2_1/m", "property": "Bader charges", "method": {"name": "r²SCAN+rVV10, with Bader's analysis of the density", "program": "our DFT code", "known_error": "In our tests on over 100 crystals, our DFT code's and VASP's mean charges of an element differed by 0.01 e in the median, and by about 0.3 e at most, in perchlorates, where our DFT code's match a calculation with all the electrons."}, "notes": ["A Bader charge is not an oxidation state: in a salt it's usually smaller, and in an alloy it also counts how the atoms share the space.", "Our own script averages the atoms' charges, and gives any maximum of the density on a bond between two like atoms of a non-metal or metalloid to those atoms.", "The values leave out spin–orbit coupling.", "The remaining notes are on the crystal's structure and ground state.", "The gap in r²SCAN+rVV10 is typically 20 to 30% too narrow, by our tests."], "structure": {"cell": {"a": 7.89, "b": 4.332, "c": 9.403, "beta": 107.57}, "sites": [["Rb", "2e", 0.2068, 0.25, 0.3034], ["Th", "2e", 0.3086, 0.25, 0.8155], ["Se", "2e", 0.6803, 0.25, 0.3816], ["Se", "2e", 0.6977, 0.25, 0.9685], ["F", "2e", 0.0221, 0.25, 0.7573]], "relaxed_in": "r²SCAN+rVV10", "starting_structure": "a calculated one from the Alexandria database"}, "values": {"mean_charges_e": {"Rb": 0.85, "Th": 2.39, "Se": -1.23, "F": -0.79}, "mean_basin_volumes_Å3": {"Rb": 28.5, "Th": 21.7, "Se": 42.7, "F": 17.6}}, "ground_state": {"method": "r²SCAN+rVV10", "program": "our DFT code", "energy_above_hull_meV_per_atom": 38, "magnetic_order": "none"}, "run_times": {"this_property": ["Our DFT code, r²SCAN+rVV10 single point with Bader charges (10 atoms, 120 k-points): 50 s on 4 vCPUs (Intel Xeon)."]}}